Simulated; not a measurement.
{"formula": "CoGeO3", "space_group": "C2/c", "property": "band gap and magnetic moments under pressure", "method": {"name": "r²SCAN+U (U = 2.3 eV on Co), from cells of slightly less and more volume with the shape and atoms relaxed, at 0 K", "program": "dft", "known_error": "In our tests of r²SCAN on nine mostly stiff crystals without moments, the gap's dE/d ln V was on average 1.0 eV from the measured one and its dE/dP 7 meV per GPa, though a soft crystal's error per GPa can be many times that, and those tests say nothing of a magnet's slopes."}, "notes": ["The remaining notes are on the crystal's structure and ground state.", "A real form can lie above another if it is made at high pressure or temperature. DFT can also misrank two forms, as r²SCAN puts rutile above anatase, and hcp Co above bcc.", "In our tests on oxides, the gap in r²SCAN with a U missed measured ones by 0.5 eV on average, and was about as often too wide as too narrow.", "r²SCAN+U can choose the wrong magnetic order, or give one to a crystal that really has none."], "caution": "Some of these results are doubtful; see the notes after them.", "values": {"gap_slope_with_pressure_meV_per_GPa": null, "gap_slope_with_log_volume_eV": null, "least_direct_gap_slope_with_log_volume_eV": 0.41, "log_moment_slope_with_log_volume": 0.02, "hydrostatic_bulk_modulus_GPa": 130}, "structure": {"cell": {"a": 9.638, "b": 9.051, "c": 5.184, "beta": 101.18}, "sites": [["Co", "4e", 0, 0.0923, 0.25], ["Co", "4e", 0, 0.731, 0.25], ["Ge", "8f", 0.1984, 0.4063, 0.2875], ["O", "8f", 0.1176, 0.2564, 0.1178], ["O", "8f", 0.1172, 0.0908, 0.635], ["O", "8f", 0.139, 0.4326, 0.5931]], "relaxed_in": "r²SCAN+U (U = 2.3 eV on Co)", "starting_structure": "a measured one from the Crystallography Open Database"}, "ground_state": {"method": "r²SCAN+U", "program": "dft", "energy_above_hull_meV_per_atom": 12, "band_gap_eV": 2.15, "magnetic_order": "antiferromagnetic"}, "notes_on_the_results": {"notes": ["With 2% less and more volume (steps of 0.02 in ln V), and the shape and atoms relaxed, in the same magnetic order, the pressure changes by +2.80 and −2.41 GPa, which is a bulk modulus of 130 GPa. Each 1% of volume changes a by 0.37%, b by 0.43% and c by 0.28%, and the angles too.", "The r²SCAN+U gap changes by −4 meV when squeezed and by +12 meV when stretched. Those make no single slope. The squeezed side alone gives a dE/d ln V of 0.21 eV and the stretched side 0.62, and neither counts as a result.", "The least direct gap changes by −4 meV when squeezed and by +12 meV when stretched, so its dE/d ln V is 0.41 eV and its dE/dP is −3.1 meV per GPa. The two sides differ, so that slope is rough.", "The integral of the spin density's size, which is 0.60 μB per atom, changes by −0.04% when squeezed and by +0.04% when stretched, so d ln m/d ln V is 0.02.", "A slope of under 1 eV in the volume is within the method's error, so even its sign is unsure.", "The remaining notes are on the crystal's structure and ground state.", "Another structure of this formula, one built by analogy with a form of MnGeO₃, in space group R-3, lies 8 meV per atom below the crystal."]}, "run_times": {"this_property": ["r²SCAN+U relaxation in a fixed cell, 7 runs (40 atoms, 84 k-points, spin-polarised): from 74 s (3 steps) to 2.0 min (5 steps) on 16 vCPUs (AMD EPYC), summing to 12 min.", "r²SCAN+U single point with band energies, 3 runs (40 atoms, 84 k-points, bands at 57 k-points, spin-polarised): 57 to 67 s each on 16 vCPUs (AMD EPYC), summing to 3.0 min.", "Together these used 4.0 vCPU-hours."]}}